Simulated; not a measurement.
{"formula": "Sr2LaAg", "space_group": "P4mm", "property": "Bader charges", "method": {"name": "r²SCAN, with Bader's analysis of the density", "program": "our DFT code", "known_error": "In our tests on over 100 crystals, our DFT code's and VASP's mean charges of an element differed by 0.01 e in the median, and by about 0.3 e at most, in perchlorates, where our DFT code's match a calculation with all the electrons."}, "notes": ["Sites are numbered by element in the order of the structure's list, and are given only where an element's atoms differ by 0.05 e or more.", "A Bader charge is not an oxidation state: in a salt it's usually smaller, and in an alloy it also counts how the atoms share the space.", "Our own script averages the atoms' charges, and gives any maximum of the density on a bond between two like atoms of a non-metal or metalloid to those atoms.", "Electrons between the atoms, as in an electride, count as an atom's unless the density has a maximum there.", "The remaining notes are on the crystal's structure and ground state.", "r²SCAN can give a metal moments that are too large, or that the real one lacks, and can choose the wrong order."], "caution": "The crystal's structure or ground state is in some doubt; see the notes after the results.", "values": {"mean_charges_e": {"Sr": 0.7, "La": 0.27, "Ag": -1.67}, "charges_of_unlike_sites_e": {"Sr1": 0.84, "Sr2": 0.55}, "mean_basin_volumes_Å3": {"Sr": 37.0, "La": 43.8, "Ag": 40.9}}, "structure": {"cell": {"a": 3.942, "c": 10.216}, "sites": [["Sr", "1a", 0, 0, 0], ["Sr", "1b", 0.5, 0.5, 0.3432], ["La", "1a", 0, 0, 0.6372], ["Ag", "1b", 0.5, 0.5, 0.8026]], "relaxed_in": "r²SCAN", "starting_structure": "a calculated one from the Alexandria database"}, "ground_state": {"method": "r²SCAN", "program": "our DFT code", "energy_above_hull_meV_per_atom": 58, "magnetic_order": "ferromagnetic", "kind_of_order_is_decided_in_this_method": false}, "notes_on_the_results": {"notes": ["The remaining notes are on the crystal's structure and ground state.", "In its magnetic order, a distortion strains the crystal by up to 0.2% and shifts atoms by up to 0.08 Å, which is averaged out in the structure that is given."]}, "run_times": {"this_property": ["Our DFT code, r²SCAN single point with Bader charges, 2 runs (8 atoms, 800 k-points, spin-polarised): 12 to 30 min each on 16 vCPUs."]}}